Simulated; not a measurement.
{"formula": "Sc3Pt4In4", "space_group": "Immm", "property": "optical response and colour of a metal", "method": {"name": "r²SCAN", "program": "dft", "known_error": "In our tests on 21 metals, its reflectance near 633 nm missed the measured one by 4 percentage points in the median, but by 19 to 28 in copper, TiN and AuAl₂, and in an earlier test by 38 in VN."}, "notes": ["The spectrum is that of independent particles, without local fields or spin–orbit coupling. The free electrons' damping isn't calculated, but taken as 0.1 eV. The transitions between bands are smeared by 0.1 eV, and their lifetimes, which would smooth peaks and dips, are left out.", "A reflectance is a flat surface's at normal incidence, and the colour is that of its mirror reflection in daylight. They and ε are means over polarisations. The film is free-standing and has that mean ε, and the sunlight is AM1.5G. The sphere is far smaller than the wavelength, and a value for a range is a mean over photon energy.", "The lowest plasmon is taken as the first energy at which ε₁ rises through zero with an ε₂ under 2, or under 5 if that zero is sharp. The strongest peak of energy loss can lie far higher. Over 8 eV ε₁ often grazes zero, so the plasmon can be many eV wide, and another zero could have counted. Its energy hasn't been tested against measurement."], "caution": "The crystal's structure or ground state is in some doubt; see the notes after the results.", "structure": {"cell": {"a": 3.418, "b": 7.863, "c": 16.162}, "sites": [["Sc", "2a", 0, 0, 0], ["Sc", "4j", 0.5, 0, 0.399], ["Pt", "4h", 0, 0.1979, 0.5], ["Pt", "4i", 0, 0, 0.2551], ["In", "8l", 0, 0.3071, 0.3385]], "relaxed_in": "r²SCAN", "starting_structure": "a guess, made by putting other elements into a known structure and scaling its cell"}, "values": {"unscreened_plasma_energy_of_free_electrons_eV": 3.77, "least_unscreened_plasma_energy_over_polarisations_eV": 2.75, "polarisation_of_plasmon_and_onset": "along a", "lowest_plasmon_eV": 11.64, "interband_onset_eV": null, "reflectance_percent": {"450 nm": 47, "550 nm": 57, "633 nm": 61, "650 nm": 62}, "permittivity_at_633_nm": {"ε1": -7.2, "ε2": 19}, "interband_ε2": {"0.5 eV": 62, "0.75 eV": 60, "1 eV": 49, "1.25 eV": 36, "1.5 eV": 31, "2 eV": 18, "3 eV": 11, "5 eV": 8.7}, "plasmonic_quality_−ε1/ε2_at_633_nm": 0.38, "colour_CIELAB": {"L*": 80, "a*": 0, "b*": 9, "C*": 9}, "sunlight_absorbed_by_an_opaque_piece_percent": 38, "daylight_through_a_10_nm_film_percent": 27, "width_of_hyperbolic_range_eV": 0.0, "absorption_of_a_small_sphere_in_water_um2_per_um3": {"400 to 700 nm": 20, "700 to 1350 nm": 4.1}, "mean_interband_ε2_from_800_to_2500_nm": 47}, "ground_state": {"method": "r²SCAN", "program": "dft", "energy_above_hull_meV_per_atom": 73, "magnetic_order": "none"}, "notes_on_the_results": {"notes": ["The free electrons' plasma energy is 3.77 eV (4.8 along a, 2.8 along b and 3.5 along c). The plasmon is given for light polarised along a, where the crystal conducts best. That polarisation's ε₁ first rises through zero at 2.89 eV, but with an ε₂ of 8.2 that is too damped to count as a plasmon. The lowest zero that is sharp, or has little loss, is the plasmon at 11.64 eV.", "For light polarised along a, the ε₂ of the transitions between bands is already over 1 at 0.3 eV, the lowest energy that is looked at, so no onset is given. A clear window, in which it stays under 1 just above the plasmon, is looked for only where the plasmon lies under 5 eV.", "At 633 nm, depending on the polarisation, it reflects 61% along a, 60% along b and 63% along c, a contrast of 3 points.", "The absorption of a small sphere of it in water has no strong, clear peak between 0.5 and 5 eV, but rises to 61 μm² per μm³ by 5 eV. The sphere's plasmon needs ε₁ near −3.5 and a small ε₂.", "From 2.89 eV to 4.17 eV, ε₁ is negative for one polarisation and positive for another, and that is the widest of several such stretches. But to count as hyperbolic it has to be larger in size than ε₂ in both, and no such range is 0.05 eV wide. Within that stretch it comes nearest at 3.69 eV, where ε is 2.7 + 11i along a, −2.6 + 11i along b and −1.8 + 11i along c.", "The remaining notes are on the crystal's structure and ground state.", "The crystal's relaxation moved far from the starting structure."]}, "run_times": {"this_property": ["r²SCAN single point with independent-particle optics (11 atoms, 320 k-points, 160-point k-mesh for the optics, 180 bands, k·p interpolation between the k-points): 2.4 min on 4 vCPUs (AMD EPYC)."]}}